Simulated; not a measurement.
{"series": "Os adatoms on metals' fcc (110) faces", "what_changes": "the substrate's metal", "about": "These values are gathered from the members' own records, and the series may have further members that aren't given here. A pair of members is compared in the methods that have both. The methods disagree on it if two put it in opposite orders, each by more than any stated margin, and it's otherwise too close to tell if one is within that margin. Signs are counted likewise. A percentage is null where the mean size is within the margin. Agreement between methods doesn't show that they're right.", "quantities": [{"quantity": "adsorption energy, in eV", "methods_and_checks": ["Plane-wave PAW in the DFT code. Sites and paths were searched on a learned potential that was corrected to each member's first method, and were converged in every semilocal one, while any hybrid's values are single points. An adsorption energy is from the clean slab and the free atom, and is negative where the atom binds. Against 26 measured adsorption energies of metal atoms, nearly all on metals, r²SCAN+rVV10's median error is 26% (0.53 eV; always guessing the measured median gives 15%), and it binds too strongly in 21. That misses our mark of 10%."], "members": [{"member": "Al(110)", "note": "Its own record lists a doubt, and the adatom is only metastable on the surface. A rearranged structure has an adsorption energy of -9.05 eV in r²SCAN+rVV10.", "r²SCAN+rVV10": -7.95, "PBEsol": -8.89, "RPBE": -7.315}, {"member": "Cu(110)", "note": "Its own record lists a doubt, and the adatom is only metastable on the surface. A rearranged structure has an adsorption energy of -5.70 eV in r²SCAN+rVV10.", "r²SCAN+rVV10": -5.149, "PBEsol": -5.781, "RPBE": -4.257}, {"member": "Rh(110)", "note": "Its own record lists a doubt.", "PBEsol": -7.575, "r²SCAN+rVV10": -6.548, "RPBE": -5.834}, {"member": "Ag(110)", "note": "Its own record lists a doubt, and the adatom is only metastable on the surface. A rearranged structure has an adsorption energy of -4.40 eV in r²SCAN+rVV10.", "r²SCAN+rVV10": -4.006, "PBEsol": -4.523, "RPBE": -3.069}, {"member": "Ir(110)", "note": "Its own record lists a doubt.", "PBEsol": -8.015, "r²SCAN+rVV10": -7.165, "RPBE": -6.277}], "agreement": {"margin": 0.02, "all methods": {"on_each_member's_sign": {"agree": 5, "disagree": 0}, "on_each_pair's_order": {"agree": 10, "disagree": 0}}, "PBEsol against r²SCAN+rVV10": {"on_each_member's_sign": {"agree": 5, "disagree": 0}, "on_each_pair's_order": {"agree": 10, "disagree": 0}, "mean_difference": -0.793, "mean_absolute_difference_as_percent_of_the_mean_size": 12.9, "mean_absolute_difference_in_changes_between_members_as_percent_of_their_mean_size": 13.4}, "RPBE against r²SCAN+rVV10": {"on_each_member's_sign": {"agree": 5, "disagree": 0}, "on_each_pair's_order": {"agree": 10, "disagree": 0}, "mean_difference": 0.813, "mean_absolute_difference_as_percent_of_the_mean_size": 13.2, "mean_absolute_difference_in_changes_between_members_as_percent_of_their_mean_size": 7.9}}}, {"quantity": "barrier for exchange with a surface atom, in eV", "methods_and_checks": ["Plane-wave PAW in the DFT code. Sites and paths were searched on a learned potential that was corrected to each member's first method, and were converged in every semilocal one, while any hybrid's values are single points. In an exchange the adatom takes a surface atom's place, and that atom becomes the adatom. On flat faces, mostly of metals, r²SCAN+rVV10's barriers have a median error of 26% against 87 measurements, which misses our mark of 20%."], "members": [{"member": "Cu(110)", "note": "Its own record lists a doubt, and the adatom is only metastable on the surface. A rearranged structure has an adsorption energy of -5.70 eV in r²SCAN+rVV10.", "r²SCAN+rVV10": 0.314, "PBEsol": 0.244, "RPBE": 0.212}, {"member": "Rh(110)", "note": "Its own record lists a doubt.", "PBEsol": 0.659, "r²SCAN+rVV10": 0.543, "RPBE": 0.562}, {"member": "Ag(110)", "note": "Its own record lists a doubt, and the adatom is only metastable on the surface. A rearranged structure has an adsorption energy of -4.40 eV in r²SCAN+rVV10.", "r²SCAN+rVV10": 0.331, "PBEsol": 0.265, "RPBE": 0.221}, {"member": "Ir(110)", "note": "Its own record lists a doubt.", "PBEsol": 0.949, "r²SCAN+rVV10": 0.886, "RPBE": 0.809}], "agreement": {"margin": 0.02, "all methods": {"on_each_member's_sign": {"agree": 4, "disagree": 0}, "on_each_pair's_order": {"agree": 5, "disagree": 0, "too_close_to_tell": 1}}, "PBEsol against r²SCAN+rVV10": {"on_each_member's_sign": {"agree": 4, "disagree": 0}, "on_each_pair's_order": {"agree": 5, "disagree": 0, "too_close_to_tell": 1}, "mean_difference": 0.0107, "mean_absolute_difference_as_percent_of_the_mean_size": 15.2, "mean_absolute_difference_in_changes_between_members_as_percent_of_their_mean_size": 35.6}, "RPBE against r²SCAN+rVV10": {"on_each_member's_sign": {"agree": 4, "disagree": 0}, "on_each_pair's_order": {"agree": 5, "disagree": 0, "too_close_to_tell": 1}, "mean_difference": -0.0675, "mean_absolute_difference_as_percent_of_the_mean_size": 14.9, "mean_absolute_difference_in_changes_between_members_as_percent_of_their_mean_size": 21.4}}}, {"quantity": "barrier for hopping, in the easiest direction, in eV", "methods_and_checks": ["Plane-wave PAW in the DFT code. Sites and paths were searched on a learned potential that was corrected to each member's first method, and were converged in every semilocal one, while any hybrid's values are single points. A barrier for hopping is the highest saddle on the lowest route that was found from the adatom's lowest site to a copy of it, less that site's energy. On flat faces, mostly of metals, r²SCAN+rVV10's barriers have a median error of 26% against 87 measurements, which misses our mark of 20%."], "members": [{"member": "Rh(110)", "note": "Its own record lists a doubt.", "PBEsol": 0.694, "r²SCAN+rVV10": 0.585, "RPBE": 0.597}, {"member": "Ir(110)", "note": "Its own record lists a doubt.", "PBEsol": 1.126, "r²SCAN+rVV10": 1.134, "RPBE": 1.006}], "agreement": {"margin": 0.02, "all methods": {"on_each_member's_sign": {"agree": 2, "disagree": 0}, "on_each_pair's_order": {"agree": 1, "disagree": 0}}, "r²SCAN+rVV10 against PBEsol": {"on_each_member's_sign": {"agree": 2, "disagree": 0}, "on_each_pair's_order": {"agree": 1, "disagree": 0}, "mean_difference": -0.0505, "mean_absolute_difference_as_percent_of_the_mean_size": 6.4, "mean_absolute_difference_in_changes_between_members_as_percent_of_their_mean_size": 27.1}, "RPBE against PBEsol": {"on_each_member's_sign": {"agree": 2, "disagree": 0}, "on_each_pair's_order": {"agree": 1, "disagree": 0}, "mean_difference": -0.108, "mean_absolute_difference_as_percent_of_the_mean_size": 11.9, "mean_absolute_difference_in_changes_between_members_as_percent_of_their_mean_size": 5.3}}}, {"quantity": "barrier for hopping, in any other direction, in eV", "methods_and_checks": ["Plane-wave PAW in the DFT code. Sites and paths were searched on a learned potential that was corrected to each member's first method, and were converged in every semilocal one, while any hybrid's values are single points. A barrier for hopping is the highest saddle on the lowest route that was found from the adatom's lowest site to a copy of it, less that site's energy. On flat faces, mostly of metals, r²SCAN+rVV10's barriers have a median error of 26% against 87 measurements, which misses our mark of 20%."], "members": [{"member": "Rh(110)", "note": "Its own record lists a doubt.", "PBEsol": 2.205, "r²SCAN+rVV10": 1.95, "RPBE": 1.809}, {"member": "Ag(110)", "note": "Its own record lists a doubt, and the adatom is only metastable on the surface. A rearranged structure has an adsorption energy of -4.40 eV in r²SCAN+rVV10.", "r²SCAN+rVV10": 1.819, "PBEsol": 2.084, "RPBE": 1.52}, {"member": "Ir(110)", "note": "Its own record lists a doubt.", "PBEsol": 1.885, "r²SCAN+rVV10": 1.83, "RPBE": 1.521}], "agreement": {"margin": 0.02, "all methods": {"on_each_member's_sign": {"agree": 3, "disagree": 0}, "on_each_pair's_order": {"agree": 2, "disagree": 0, "too_close_to_tell": 1}}, "r²SCAN+rVV10 against PBEsol": {"on_each_member's_sign": {"agree": 3, "disagree": 0}, "on_each_pair's_order": {"agree": 2, "disagree": 0, "too_close_to_tell": 1}, "mean_difference": -0.192, "mean_absolute_difference_as_percent_of_the_mean_size": 9.3, "mean_absolute_difference_in_changes_between_members_as_percent_of_their_mean_size": 65.6}, "RPBE against PBEsol": {"on_each_member's_sign": {"agree": 3, "disagree": 0}, "on_each_pair's_order": {"agree": 2, "disagree": 0, "too_close_to_tell": 1}, "mean_difference": -0.441, "mean_absolute_difference_as_percent_of_the_mean_size": 21.4, "mean_absolute_difference_in_changes_between_members_as_percent_of_their_mean_size": 62.5}}}]}